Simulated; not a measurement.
{"formula": "Ca2PdPt3Sn4", "space_group": "P-4m2", "property": "relaxed structure and formation energy", "method": {"name": "r²SCAN", "program": "our DFT code", "known_error": "On alloys and other crystals with few anions or none in our tests, it missed measured formation enthalpies by 0.05 eV per atom and volumes by 1.5% on average. Its competing phases and elements may have used any of our builds. Put on one zero, their energies agreed within 0.13 meV per atom in nine of ten, but about one magnetic run in fifty ended in another state."}, "notes": ["A learned potential took the relaxation's first steps, and DFT finished it. No distortion of lower symmetry was looked for, except any that an order of spins or orbitals brings, so the crystal may be unstable against one.", "The values with spin–orbit coupling rest on a further run, with no atom moved. All the others leave it out. In our tests on six compounds, our DFT code and VASP differed by 0.01 eV per atom on average in the coupling's effect on the formation energy.", "The hull is built from a list of measured and predicted phases of these elements, in the same method. Most of those were relaxed by a learned potential and then loosely by DFT, which in a few left the potential's cell as it was.", "In our tests the cohesive energies of 22 transition metals missed by 0.4 eV per atom on average, and a compound carries its elements' errors in proportion.", "The states at the Fermi level are averaged over about 0.1 eV.", "A label such as Pt1 counts that element's sites, in the structure's order.", "The formation energy is relative to fcc Ca, fcc Pd (ferromagnetic in r²SCAN, unlike the real metal; the moments lower that metal by about 10 meV per Pd atom), fcc Pt and grey Sn.", "Our list of phases has no other structure of this formula, so none was compared.", "r²SCAN puts grey tin, the reference for Sn, about 0.1 eV per atom too far below white tin, the metal (against the real difference in Mehl et al., arXiv:2010.07168). So a metal's formation energy can be about 0.1 eV too high for each Sn atom, as our fit to measured intermetallics also finds, with a wide scatter. That changes its energy above the hull only where elemental Sn is a competing phase."], "values": {"formation_energy_eV_per_atom": -0.787, "energy_above_hull_meV_per_atom": 36, "cohesive_energy_eV_per_atom": 4.62, "band_gap_eV": 0.0, "states_at_fermi_level_per_eV_per_atom": 0.41, "unenhanced_sommerfeld_coefficient_mJ_per_K2_per_mol_of_atoms": 0.97, "density_g_per_cm3": 9.27, "volume_Å3_per_atom": 22.34, "magnetic_order": "none", "formation_energy_with_spin_orbit_eV_per_atom": -0.765, "band_gap_with_spin_orbit_eV": 0.0, "states_at_fermi_level_with_spin_orbit_per_eV_per_atom": 0.42, "dimensions_of_bonding": 3, "is_polar": false, "nearest_neighbours_Å": {"Pt–Sn": 2.61, "Pd–Sn": 2.65, "Ca–Pd": 3.45}, "neighbours": {"Ca": "2 Pd at 3.45 Å, 6 Pt (2 at 3.45 and 4 at 3.51 Å) and 8 Sn (4 at 3.46 and 4 at 3.58 Å) [1 more Sn at 3.94 Å]", "Pd": "4 Sn at 2.65 Å, 4 Pt at 3.23 Å and 4 Ca at 3.45 Å", "Pt1": "4 Sn at 2.65 Å, 4 Pd at 3.23 Å and 4 Ca at 3.45 Å", "Pt2": "5 Sn (1 at 2.61 and 4 at 2.68 Å) and 4 Ca at 3.51 Å", "Sn1 and Sn2": "4 Pt at 2.68 Å, 4 Sn at 3.23 Å and 4 Ca at 3.58 Å [distorted cuboctahedron]", "Sn3": "3 Pt (1 at 2.61 and 2 at 2.65 Å), 2 Pd at 2.65 Å and 4 Ca at 3.46 Å [1 more Ca at 3.94 Å]"}, "lowest_mixture_of_other_formulas": [{"formula": "CaPtSn", "space_group": "Pnma", "share_of_atoms": 0.6, "formation_energy_eV_per_atom": -1.0, "structure_is_from": "the Materials Project"}, {"formula": "PdSn", "space_group": "Pnma", "share_of_atoms": 0.2, "formation_energy_eV_per_atom": -0.503, "structure_is_from": "the Materials Project"}, {"formula": "PtSn", "space_group": "P6_3/mmc", "share_of_atoms": 0.2, "formation_energy_eV_per_atom": -0.607, "structure_is_from": "the Materials Project"}], "energy_above_that_mixture_meV_per_atom": 36}, "structure": {"cell": {"a": 4.567, "c": 10.709}, "sites": [["Ca", "2g", 0, 0.5, 0.2421], ["Pd", "1a", 0, 0, 0], ["Pt", "1b", 0.5, 0.5, 0], ["Pt", "2g", 0, 0.5, 0.6307], ["Sn", "1c", 0.5, 0.5, 0.5], ["Sn", "1d", 0, 0, 0.5], ["Sn", "2g", 0, 0.5, 0.8743]], "relaxed_in": "r²SCAN", "before_relaxation": {"source": "a calculated one from the Alexandria database", "space_group": "P-4m2", "cell": {"a": 4.56, "c": 10.969}, "sites": [["Ca", "2g", 0, 0.5, 0.2431], ["Pd", "1a", 0, 0, 0], ["Pt", "1b", 0.5, 0.5, 0], ["Pt", "2g", 0, 0.5, 0.634], ["Sn", "1c", 0.5, 0.5, 0.5], ["Sn", "1d", 0, 0, 0.5], ["Sn", "2g", 0, 0.5, 0.8729]]}}, "notes_on_the_results": {"notes": ["No lower state came from starting with parallel spins."]}, "run_times": {"relaxation_and_ground_state": ["The learned potential PET-MAD, first guess at the structure, which DFT may not use (10 atoms): 15 s on 4 vCPUs (AMD EPYC).", "Our DFT code, r²SCAN single point, 5 runs (10 atoms): from 20 s (144 k-points, light settings) to 45 s (384 k-points) on 4 vCPUs (Intel Xeon), summing to 2.7 min.", "Our DFT code, r²SCAN relaxation (10 atoms, 192 k-points, 5 steps): 17 s on 16 vCPUs (Intel Xeon).", "Our DFT code, r²SCAN single point with band energies (10 atoms, 196 k-points, bands at 121 k-points): 28 s on 16 vCPUs (Intel Xeon).", "Our DFT code, r²SCAN single point with density of states (10 atoms, 147 k-points, 1,176-point k-mesh for the density of states): 22 s on 16 vCPUs (Intel Xeon).", "Our DFT code, r²SCAN+SOC single point with density of states (10 atoms, 147 k-points, 1,176-point k-mesh for the density of states): 38 s on 16 vCPUs (AMD EPYC).", "Together these used 40 vCPU-minutes."]}}